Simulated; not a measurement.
{"material": "amorphous Ge₂₁P₆Se₆₅S₈", "nominal_atomic_percent": {"Ge": 21.0, "P": 6.0, "S": 8.0, "Se": 65.0}, "how_its_cells_were_made": "A learned potential (a NEP) cooled 6 melts of about 100 atoms (starting temperature 1200 K) at 0.7 K/ps, under 0.3 GPa, and another, PET-MAD, annealed them. VASP, in r²SCAN+rVV10 without spin, then relaxed each glass's atoms and volume at 0 K. The melts were cooled under a load, which was chosen to bring six trial glasses near their measured densities. So fast a quench leaves more disorder than a real glass has, and the composition may really crystallise or unmix.", "cell": "Number 4 of 6. One cell's values scatter about the glass's.", "atoms_in_the_cell": {"Ge": 21, "P": 6, "S": 8, "Se": 65}, "structure": {"method": "A learned potential's quench, last relaxed in r²SCAN+rVV10 by our DFT code.", "cubic_cell_side_angstrom": 14.564, "positions_angstrom": {"Ge": [[13.15, 9.98, 8.8], [14.42, 3.34, 2.8], [6.45, 0.22, 0.26], [9.26, 1.7, 8.88], [0.16, 12.06, 5.98], [1.39, 10.99, 2.98], [3.92, 13.28, 12.61], [2.63, 0.91, 10.22], [2.77, 2.89, 3.77], [4.57, 3.79, 10.52], [5.77, 10.37, 7.4], [3.21, 10.37, 5.82], [7.96, 3.94, 10.52], [9.99, 6.18, 5.12], [12.28, 12.66, 10.89], [9.68, 13.75, 1.15], [7.25, 6.57, 2.43], [6.31, 2.98, 2.79], [14.42, 5.45, 14.4], [2.66, 11.92, 0.43], [11.24, 4.05, 6.72]], "P": [[9.22, 11.28, 3.68], [6.24, 14.56, 4.62], [6.89, 14.11, 7.81], [14.56, 13.98, 8.75], [10.52, 7.66, 12.25], [12.08, 1.66, 0.84]], "S": [[11.88, 11.79, 8.9], [7.6, 13.49, 5.92], [8.65, 14.08, 9.01], [2.35, 12.39, 6.26], [14.28, 12.16, 3.8], [3.27, 12.15, 2.57], [2.58, 14.03, 14.24], [9.76, 5.61, 7.29]], "Se": [[6.52, 8.81, 14.32], [1.98, 9.08, 4.24], [12.75, 6.2, 9.32], [6.5, 12.77, 1.53], [8.45, 6.74, 12.51], [4.65, 0.77, 6.1], [2.19, 1.99, 12.29], [13.23, 5.15, 1.88], [11.9, 7.59, 4.9], [14.16, 9.85, 6.67], [0.91, 3.93, 4.85], [10.19, 12.96, 12.02], [4.04, 11.01, 13.32], [5.97, 14.45, 12.51], [11.9, 14.0, 0.29], [4.69, 1.71, 9.4], [7.44, 3.11, 8.34], [10.77, 4.06, 4.36], [13.11, 0.26, 10.32], [7.86, 7.09, 4.66], [2.5, 7.7, 13.51], [6.27, 3.81, 12.19], [10.21, 9.73, 13.13], [8.41, 8.11, 0.99], [13.71, 7.56, 13.6], [9.06, 10.77, 7.65], [8.34, 11.94, 0.35], [11.45, 7.05, 14.23], [1.8, 2.72, 1.59], [4.82, 5.6, 8.98], [2.23, 5.62, 0.07], [13.55, 13.99, 6.67], [13.9, 1.9, 13.99], [2.69, 7.57, 11.18], [2.36, 4.11, 11.29], [2.73, 13.14, 10.57], [7.67, 1.77, 4.28], [11.0, 1.75, 7.3], [11.43, 8.28, 2.71], [4.99, 7.24, 10.64], [7.6, 8.94, 7.86], [2.96, 0.63, 4.47], [10.28, 10.66, 5.64], [8.41, 6.24, 10.2], [4.97, 1.81, 1.21], [7.83, 4.42, 1.65], [13.06, 1.4, 2.94], [8.62, 1.17, 0.34], [1.16, 1.33, 8.42], [11.58, 8.17, 8.76], [13.6, 11.11, 12.13], [11.24, 10.64, 2.78], [13.44, 3.89, 12.85], [9.94, 13.48, 3.51], [5.84, 12.31, 8.81], [9.83, 2.56, 11.02], [4.7, 4.24, 4.04], [5.2, 9.3, 1.63], [5.42, 10.88, 5.11], [0.33, 10.23, 10.38], [9.17, 10.98, 11.37], [3.71, 9.23, 7.83], [4.91, 7.07, 2.36], [0.72, 10.59, 0.76], [13.36, 5.07, 7.37]]}}, "density": {"method": "The volume that VASP's r²SCAN+rVV10 gave after the learned potential's quench.", "known_error": "It was about 4% under the measured density in 32 chalcogenide glasses and films.", "g_per_cm3": 3.82}, "thermal_conductivity": {"method": "Calculated by the harmonic theory of Allen and Feldman, in r²SCAN+rVV10 without spin, by our plane-wave PAW DFT code. That relaxed the cell's atoms again at its volume, to 0.003 eV/Å, and found its force constants by perturbation theory, at 300 eV and Γ. They were interpolated to 4×4×4 wavevectors, with the long-ranged forces of the Born charges. A mode's diffusivity sums its couplings to the others by the heat flux, and we gave that sum's delta function a Gaussian's standard deviation of 0.43 meV, which is four spacings of the lower half of the modes. The modes have Bose–Einstein statistics, and the structure is frozen at every temperature. Anharmonicity, the long free paths of sound waves, any electrons' heat and a film's interfaces are left out.", "known_error": "It usually reads low, and it failed its check on changes. For about 35 chalcogenide glasses and films at room temperature, it gave a median of about 0.75 of the measured value, and 0.6 to 1.15 for eight in ten. Most bulk selenides read about 0.7, as did Ge₂Sb₂Te₅, the best-measured film, while one laboratory's films and two Te-rich glasses mostly read high. It followed the changes among bulk Ge–Ga–Se glasses, but among like tellurides it did worse than assuming none. Other temperatures are unchecked, and many such glasses soften or crystallise below 600 K.", "at_300_k_w_per_m_k": 0.123, "along_x_y_and_z_at_300_k_w_per_m_k": [0.131, 0.126, 0.111], "by_temperature_w_per_m_k": {"100 K": 0.11, "150 K": 0.117, "200 K": 0.12, "250 K": 0.122, "300 K": 0.123, "400 K": 0.124, "500 K": 0.124, "600 K": 0.124}}, "dielectric_response": {"method": "Perturbation theory in r²SCAN+rVV10 by our DFT code, on one shifted k-point, with the ions' part from the harmonic modes at Γ. One soft mode can dominate that part in a cell.", "known_error": "These weren't checked against measurements, and defect levels in a quenched cell's gap can inflate them. In 99 chalcogenide cells the electronic constant was a median 6% above that of a method in VASP, and the static one 9%.", "electronic_dielectric_constant": 5.76, "static_dielectric_constant": 7.13, "mean_born_charges_e": {"Ge": 2.34, "P": 1.21, "S": -1.36, "Se": -0.7}}, "run_times": ["r²SCAN+rVV10 relaxation, perturbation theory with a field and Allen–Feldman sums in our DFT code (100 atoms): 1,064 s on 16 vCPUs (AMD EPYC)."]}